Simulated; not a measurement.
{"formula": "Fe2O(PO4)", "space_group": "C2/c", "property": "magnetic ordering temperature, exchange couplings and magnons", "method": {"name": "r²SCAN+U (U = 2.5 eV on Fe) fit to collinear orders' energies, with a classical Monte Carlo", "program": "The DFT code and UppASD 6.0.2", "known_error": "On oxides and fluorides with a U it was mostly too low, and came within a quarter of the measured ordering temperature for 7 of 9 in our first test but only 1 of 11 in a second, where it gave 0.1 to 2 times the measured one, and it was far too high for a ferromagnetic iodide."}, "notes": ["These values belong to the calculated collinear order, which may well not be the real one, and another order would have others.", "The couplings are from the energies of collinear orders, with the relaxed crystal held. 26 runs were made, in cells of up to 32 atoms. The k-meshes have 60 to 128 points.", "The model leaves out anisotropy, which can hold a collinear order against a small gain.", "The Curie–Weiss temperature is much rougher than an ordering temperature, and can have the wrong sign where couplings compete.", "A coupling's neighbours are the number of such pairs that an atom of its first site has, on average.", "With a U the couplings and magnons may still be too strong. Classical spins order too low, which can hide that in the temperature.", "An element's sites are numbered as they come in the structure.", "The remaining notes are on the crystal's structure and ground state.", "In our tests on oxides, the gap in r²SCAN with a U missed measured ones by 0.5 eV on average, and was about as often too wide as too narrow.", "r²SCAN+U can choose the wrong magnetic order, or give one to a crystal that really has none."], "caution": "Some of these results are doubtful; see the notes after them.", "values": {"neel_temperature_K": null, "mean_field_temperature_K": null, "curie_weiss_temperature_K": 125, "model_keeps_the_order": false, "magnon_bandwidth_meV": null, "mean_spins_with_what_they_induce_μB": {"Fe1": 4.9, "Fe2": 4.0}, "chief_couplings": [{"pair": "Fe1–Fe2", "distance_Å": 2.69, "neighbours": 2, "spins": "parallel", "J_meV": 61.1}, {"pair": "Fe1–Fe2", "distance_Å": 3.65, "neighbours": 2, "spins": "opposed", "J_meV": -10.2}, {"pair": "Fe1–Fe2", "distance_Å": 5.25, "neighbours": 2, "spins": "opposed", "J_meV": -13.3}, {"pair": "Fe1–Fe2", "distance_Å": 5.28, "neighbours": 2, "spins": "opposed", "J_meV": 12.6}, {"pair": "Fe1–Fe2", "distance_Å": 6.0, "neighbours": 2, "spins": "parallel", "J_meV": -9.1}, {"pair": "Fe1–Fe2", "distance_Å": 6.49, "neighbours": 2, "spins": "opposed", "J_meV": -3.7}, {"pair": "Fe1–Fe1", "distance_Å": 3.64, "neighbours": 2, "spins": "opposed", "J_meV": -12.8}, {"pair": "Fe1–Fe1", "distance_Å": 5.37, "neighbours": 2, "spins": "parallel", "J_meV": -78.9}, {"pair": "Fe1–Fe1", "distance_Å": 5.37, "neighbours": 2, "spins": "parallel", "J_meV": 75.9}, {"pair": "Fe1–Fe1", "distance_Å": 6.51, "neighbours": 2, "spins": "opposed", "J_meV": -12.5}, {"pair": "Fe2–Fe2", "distance_Å": 3.66, "neighbours": 2, "spins": "opposed", "J_meV": 8.5}, {"pair": "Fe2–Fe2", "distance_Å": 5.37, "neighbours": 2, "spins": "parallel", "J_meV": -27.5}, {"pair": "Fe2–Fe2", "distance_Å": 5.37, "neighbours": 2, "spins": "parallel", "J_meV": 23.3}, {"pair": "Fe2–Fe2", "distance_Å": 6.48, "neighbours": 2, "spins": "opposed", "J_meV": -13.6}]}, "structure": {"cell": {"a": 7.598, "b": 7.594, "c": 7.279, "beta": 121.05}, "sites": [["Fe", "4a", 0, 0, 0], ["Fe", "4c", 0.25, 0.25, 0], ["P", "4e", 0, 0.3753, 0.25], ["O", "4e", 0, 0.8872, 0.25], ["O", "8f", 0.0379, 0.2571, 0.1031], ["O", "8f", 0.1878, 0.4951, 0.3738]], "relaxed_in": "r²SCAN+U (U = 2.5 eV on Fe)", "starting_structure": "a measured one from the Crystallography Open Database"}, "ground_state": {"method": "r²SCAN+U", "program": "dft", "energy_above_hull_meV_per_atom": 2, "magnetic_order": "antiferromagnetic"}, "notes_on_the_results": {"notes": ["They are fitted to E = −Σ J e·e over pairs of unit vectors, so a positive J favours parallel spins. There are 16 couplings, out to 6.5 Å, which take in those of longer bonds. Of the couplings, 2 are too small to tell from none, and taken as none. The fit has no separate term for one bond within that reach. The fit misses the energies by 1.8 meV per spin, where those energies span 150 meV per spin. So large a misfit could hide weak couplings that matter, so the results are rough.", "All of one atom's couplings add up to: Fe1 +177, Fe2 +135 meV. In such a sum each counts as positive where it favours this order. In the model, parallel spins lie 59 meV per spin above this order, with the structure held.", "Cooled in UppASD, the model ends in a spiral or canted state, 37 meV per spin below this order. That gain is 32.2% of the cooled state's energy. In that state the Fe1–Fe2 pairs at 2.69 Å that are parallel in this order have a mean cosine of +0.37, and the Fe1–Fe1 pairs at 5.37 Å that are parallel in this order have a mean cosine of +0.13.", "In a classical Monte Carlo (UppASD) the cooled state orders at 592 K, against 1240 K in mean field. Since that state isn't the collinear order that was calculated, neither of its temperatures is given as a value.", "With the same couplings, quantum spins that all had one S would have mean-field and Curie–Weiss temperatures (S + 1)/S times as large as these classical ones. But the model's moments differ in size, and if the real spins do too, no such factor holds."]}, "run_times": {"this_property": ["r²SCAN+U single point, 26 runs (spin-polarised): from 26 s (32 atoms, 60 k-points) to 7.5 min (32 atoms, 64 k-points) on 16 vCPUs, summing to 46 min.", "UppASD, classical Heisenberg Monte Carlo temperature scan with the model's ground state (4 spins and 40 couplings per cell, supercells of some thousands of spins): 28 s on 16 vCPUs (Intel Xeon).", "Together these used 13 vCPU-hours."]}}